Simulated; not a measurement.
{"material": "amorphous Lu₀.₇Si₀.₃O₁.₆₅ on InGaAs₂", "family": "amorphous insulators on silicon, germanium and other cubic channels", "design": {"channel": "InGaAs2", "host": "Lu", "guest": "Si", "share": 0.3, "nitrogen": 0}, "what": "one cell of amorphous Lu₀.₇Si₀.₃O₁.₆₅", "formula": "Lu28O66Si12", "method": "Quenched from the melt with the learned potential PET-MAD, which also gave the vibrations, and relaxed with its cell in r²SCAN (our DFT code). The gap with vibrations is from one snapshot, so its difference from the gap at rest is noisy. A gap is at Γ. It passes over one filled level for every 20 anions, and up to as many empty ones that are spread over fewer than ten atoms. The optical permittivity is from r²SCAN in VASP.", "check_against_measurements": {"summary": "This method failed its check, against internal photoemission from one group on 12 channels and photoemission from seven groups on silicon. Between channels, a change in the insulator's conduction edge over the channel's valence edge was 0.68 eV off (root mean square), where 0.5 was allowed and predicting no change gives 0.70. A change of insulator was 0.69 eV off for electrons, against 0.64, and 0.87 for holes, against 0.92. Without silica, both were about twice as far off as predicting no change. Against internal photoemission, the conduction edges of insulators other than silica lay 0.5 eV too low on silicon, on average, and 0.5 eV too high on germanium. Barriers for holes were 0.7 eV too high on average, and Al₂O₃'s and HfO₂'s on silicon 0.9 to 2.3 eV too high. Nine of the alloy channels weren't compared, SiGe among them. The channel's gap, which the barrier for electrons subtracts, is unchecked, as are the density, the permittivity and the bonds.", "properties": {}}, "caveats": ["By our own rule, a cell is partly crystallised if its cations' strongest Bragg peak is over half a perfect crystal's. Glassy ones have 0.15 to 0.4 of it, and some lie between.", "The hybrid's gaps of these glasses can miss those of real films by about 2 eV either way. Silica's is 9.9 eV against a measured 8.9 (Afanas'ev and Stesmans, 2000)."], "quench_ps": 14.1, "partly_crystallised": false, "density_g_cm3": 7.137, "optical_permittivity_zz": 3.147, "gap_ev": {"r2scan": 4.132, "hse06": 5.334, "dielectric_dependent_pbe0": 6.727, "dielectric_dependent_pbe0_with_vibrations": 6.518}, "cations": {"Lu": {"anions_around": 6.143, "median_bond_angstrom": 2.233}, "Si": {"anions_around": 4.0, "median_bond_angstrom": 1.63}}, "largest_force_left_ev_angstrom": 0.055, "structure_from_learned_potential": {"lattice_angstrom": [[11.326, 0.0, 0.0], [0.0, 11.326, 0.0], [0.0, 0.0, 11.326]], "sites_fractional": [["Si", 0.6459, 0.4825, 0.9007], ["Lu", 0.2209, 0.1862, 0.1676], ["Lu", 0.7008, 0.1335, 0.2056], ["Si", 0.5938, 0.0119, 0.9309], ["O", 0.7517, 0.4167, 0.8286], ["Si", 0.2277, 0.3624, 0.8119], ["Si", 0.3822, 0.959, 0.0832], ["Lu", 0.3349, 0.5264, 0.0056], ["O", 0.3563, 0.1741, 0.51], ["O", 0.5638, 0.1226, 0.6305], ["O", 0.8547, 0.7937, 0.4034], ["Si", 0.2437, 0.1699, 0.4241], ["O", 0.411, 0.9262, 0.2223], ["Si", 0.5255, 0.9688, 0.3024], ["O", 0.2989, 0.5909, 0.5975], ["O", 0.3065, 0.4881, 0.8128], ["O", 0.3014, 0.006, 0.7741], ["O", 0.2013, 0.5526, 0.1434], ["O", 0.2381, 0.0671, 0.3245], ["Lu", 0.5337, 0.2461, 0.4758], ["O", 0.7513, 0.354, 0.3137], ["Lu", 0.9394, 0.9164, 0.2861], ["O", 0.5914, 0.2687, 0.1297], ["O", 0.2462, 0.2899, 0.3399], ["O", 0.9924, 0.6201, 0.0348], ["Si", 0.9167, 0.1681, 0.791], ["Lu", 0.6963, 0.7847, 0.317], ["Lu", 0.1236, 0.3786, 0.5152], ["O", 0.9362, 0.2163, 0.9292], ["Lu", 0.1967, 0.6505, 0.7573], ["Lu", 0.4641, 0.7691, 0.5458], ["O", 0.8213, 0.8058, 0.1578], ["O", 0.1306, 0.1053, 0.0118], ["O", 0.1149, 0.4033, 0.8926], ["O", 0.5436, 0.1073, 0.3368], ["O", 0.6443, 0.9458, 0.2253], ["Lu", 0.0675, 0.4371, 0.0775], ["O", 0.1221, 0.7253, 0.505], ["O", 0.0422, 0.5143, 0.6078], ["Lu", 0.3313, 0.4546, 0.2758], ["Lu", 0.1534, 0.7351, 0.0928], ["O", 0.8507, 0.0858, 0.3116], ["O", 0.5333, 0.1273, 0.868], ["O", 0.9476, 0.2728, 0.698], ["Lu", 0.7181, 0.7136, 0.7315], ["Lu", 0.6459, 0.2714, 0.7378], ["O", 0.2627, 0.8936, 0.0418], ["Lu", 0.605, 0.4406, 0.203], ["O", 0.2135, 0.3213, 0.677], ["O", 0.6885, 0.3292, 0.5621], ["Lu", 0.9934, 0.9302, 0.6259], ["O", 0.8655, 0.5303, 0.4107], ["O", 0.4751, 0.335, 0.659], ["O", 0.1018, 0.8314, 0.2429], ["O", 0.4917, 0.9313, 0.9949], ["Si", 0.8814, 0.4156, 0.3258], ["Lu", 0.4563, 0.5134, 0.693], ["O", 0.2999, 0.345, 0.1013], ["O", 0.6203, 0.8308, 0.6297], ["O", 0.7974, 0.569, 0.6335], ["O", 0.8788, 0.7965, 0.6638], ["O", 0.5543, 0.6026, 0.559], ["O", 0.6878, 0.607, 0.2687], ["Lu", 0.3775, 0.1724, 0.7014], ["O", 0.5029, 0.4055, 0.3665], ["Lu", 0.8153, 0.6178, 0.1245], ["Lu", 0.9208, 0.4576, 0.7367], ["O", 0.9192, 0.4685, 0.1959], ["O", 0.8186, 0.7199, 0.9194], ["O", 0.2008, 0.517, 0.4046], ["O", 0.6762, 0.9216, 0.8521], ["O", 0.6896, 0.5156, 0.0323], ["Lu", 0.1515, 0.9653, 0.8933], ["O", 0.1517, 0.8486, 0.7267], ["Lu", 0.6878, 0.4938, 0.4801], ["Lu", 0.8185, 0.9106, 0.9998], ["O", 0.3246, 0.7174, 0.4019], ["Lu", 0.2076, 0.884, 0.3885], ["O", 0.4502, 0.5295, 0.1467], ["Lu", 0.6956, 0.9971, 0.6658], ["O", 0.7764, 0.1384, 0.784], ["O", 0.8531, 0.0442, 0.5813], ["O", 0.0074, 0.628, 0.8055], ["Lu", 0.9345, 0.6629, 0.5274], ["O", 0.0402, 0.9661, 0.4443], ["O", 0.9749, 0.3312, 0.3939], ["Si", 0.2888, 0.8889, 0.6912], ["O", 0.241, 0.6743, 0.9364], ["O", 0.539, 0.8686, 0.4029], ["O", 0.9253, 0.0397, 0.0896], ["O", 0.3109, 0.9171, 0.554], ["Si", 0.9985, 0.1531, 0.0419], ["O", 0.3128, 0.2602, 0.8658], ["O", 0.0014, 0.0481, 0.7859], ["Lu", 0.939, 0.1492, 0.4577], ["O", 0.5351, 0.3901, 0.8979], ["O", 0.3658, 0.7729, 0.7215], ["Lu", 0.4553, 0.2496, 0.0028], ["O", 0.3676, 0.1012, 0.0846], ["O", 0.0365, 0.2548, 0.1375], ["O", 0.6906, 0.0534, 0.0287], ["Si", 0.2329, 0.6363, 0.4767], ["O", 0.1247, 0.1805, 0.5016], ["O", 0.0195, 0.8281, 0.952], ["Si", 0.9608, 0.6999, 0.9166], ["O", 0.5918, 0.5914, 0.8217]]}, "structure_after_r2scan": {"lattice_angstrom": [[11.38, 0.008, -0.215], [0.008, 11.391, 0.283], [-0.215, 0.283, 11.303]], "sites_fractional": [["Si", 0.6551, 0.4754, 0.9009], ["Lu", 0.2254, 0.1878, 0.1635], ["Lu", 0.6921, 0.1317, 0.2061], ["Si", 0.5905, 0.0171, 0.9375], ["O", 0.7623, 0.4131, 0.8349], ["Si", 0.2242, 0.3639, 0.8157], ["Si", 0.3831, 0.9605, 0.0893], ["Lu", 0.3292, 0.5339, 0.0109], ["O", 0.3537, 0.1786, 0.5128], ["O", 0.5605, 0.1223, 0.6388], ["O", 0.854, 0.7886, 0.3937], ["Si", 0.2405, 0.1721, 0.4241], ["O", 0.4068, 0.9266, 0.2321], ["Si", 0.5242, 0.9658, 0.3122], ["O", 0.3093, 0.5976, 0.6033], ["O", 0.3056, 0.487, 0.8208], ["O", 0.3006, 0.0068, 0.7703], ["O", 0.1977, 0.5515, 0.1479], ["O", 0.2357, 0.0701, 0.328], ["Lu", 0.5317, 0.2434, 0.4798], ["O", 0.7495, 0.3581, 0.3185], ["Lu", 0.9363, 0.9161, 0.2753], ["O", 0.5849, 0.2736, 0.1352], ["O", 0.2423, 0.2906, 0.3328], ["O", 0.9902, 0.6221, 0.0337], ["Si", 0.9206, 0.1664, 0.7822], ["Lu", 0.6935, 0.7805, 0.3075], ["Lu", 0.1155, 0.3769, 0.5207], ["O", 0.9404, 0.2127, 0.9189], ["Lu", 0.1952, 0.654, 0.7533], ["Lu", 0.4625, 0.7654, 0.5543], ["O", 0.8123, 0.8101, 0.1483], ["O", 0.1356, 0.1039, 0.0079], ["O", 0.1073, 0.4045, 0.8864], ["O", 0.5426, 0.1014, 0.3485], ["O", 0.6359, 0.9497, 0.229], ["Lu", 0.0638, 0.4389, 0.0787], ["O", 0.1249, 0.7196, 0.5045], ["O", 0.0504, 0.5147, 0.6159], ["Lu", 0.3304, 0.4549, 0.2816], ["Lu", 0.1513, 0.7369, 0.0948], ["O", 0.8526, 0.0873, 0.2967], ["O", 0.5275, 0.1346, 0.8735], ["O", 0.9519, 0.2743, 0.69], ["Lu", 0.7208, 0.7007, 0.7205], ["Lu", 0.6471, 0.268, 0.745], ["O", 0.2663, 0.8928, 0.0444], ["Lu", 0.6024, 0.443, 0.206], ["O", 0.2145, 0.325, 0.6803], ["O", 0.6853, 0.3261, 0.5677], ["Lu", 0.9881, 0.9291, 0.6219], ["O", 0.8682, 0.528, 0.4123], ["O", 0.4749, 0.3343, 0.6593], ["O", 0.0984, 0.8341, 0.2381], ["O", 0.4929, 0.9351, 0.0061], ["Si", 0.8789, 0.4187, 0.3266], ["Lu", 0.459, 0.5065, 0.7022], ["O", 0.3019, 0.3501, 0.0974], ["O", 0.6154, 0.8314, 0.6402], ["O", 0.806, 0.5615, 0.6316], ["O", 0.8778, 0.7919, 0.6544], ["O", 0.5635, 0.6017, 0.5708], ["O", 0.6903, 0.6062, 0.2592], ["Lu", 0.3739, 0.1777, 0.7069], ["O", 0.5029, 0.4069, 0.3699], ["Lu", 0.8128, 0.6217, 0.1169], ["Lu", 0.9337, 0.4522, 0.7463], ["O", 0.9189, 0.4699, 0.1956], ["O", 0.8187, 0.7243, 0.9103], ["O", 0.208, 0.5128, 0.4151], ["O", 0.6679, 0.9341, 0.8561], ["O", 0.692, 0.5071, 0.0345], ["Lu", 0.1543, 0.9666, 0.8897], ["O", 0.1516, 0.8523, 0.7214], ["Lu", 0.6901, 0.4912, 0.4869], ["Lu", 0.8208, 0.9165, 0.9888], ["O", 0.3223, 0.7198, 0.4011], ["Lu", 0.2046, 0.8847, 0.3877], ["O", 0.447, 0.5375, 0.152], ["Lu", 0.6928, 0.9969, 0.665], ["O", 0.7816, 0.1339, 0.7777], ["O", 0.8475, 0.0458, 0.572], ["O", 0.0071, 0.6326, 0.8043], ["Lu", 0.9375, 0.6608, 0.5257], ["O", 0.036, 0.9636, 0.4393], ["O", 0.9741, 0.3298, 0.3922], ["Si", 0.289, 0.8916, 0.69], ["O", 0.2302, 0.6777, 0.9363], ["O", 0.5449, 0.858, 0.4084], ["O", 0.9355, 0.0326, 0.0829], ["O", 0.3123, 0.9174, 0.5514], ["Si", 0.0043, 0.1493, 0.0355], ["O", 0.3061, 0.257, 0.8712], ["O", 0.0027, 0.0468, 0.7793], ["Lu", 0.9402, 0.1445, 0.4455], ["O", 0.5454, 0.3832, 0.8886], ["O", 0.3639, 0.7749, 0.7284], ["Lu", 0.4528, 0.255, 0.0028], ["O", 0.3701, 0.1025, 0.0865], ["O", 0.0393, 0.251, 0.1287], ["O", 0.6933, 0.0581, 0.0315], ["Si", 0.2371, 0.6347, 0.4789], ["O", 0.1248, 0.1787, 0.5018], ["O", 0.0198, 0.8304, 0.946], ["Si", 0.9607, 0.704, 0.9106], ["O", 0.5997, 0.5873, 0.8219]]}, "run_times": ["r²SCAN and HSE06 on the channel's crystal in our DFT code (8 atoms): 279 s on 16 vCPUs (AMD EPYC).", "melt, quench and vibrations of the glass with PET-MAD, 6 runs (106 atoms): 915 to 2,769 s each on 4 vCPUs (AMD EPYC, Intel Xeon).", "r²SCAN relaxation of the glass in our DFT code, 6 runs (106 atoms): 252 to 762 s each on 16 vCPUs (AMD EPYC, Intel Xeon).", "levels of the glass in our DFT code, once with HSE06 and twice with dielectric-dependent PBE0, 6 runs (106 atoms): 599 to 794 s each on 16 vCPUs (Intel Xeon).", "melt and quench of the insulator on the channel with PET-MAD, 10 runs (243 atoms): 1,129 to 1,795 s each on 16 vCPUs (AMD EPYC).", "r²SCAN relaxation of the stack in our DFT code, 10 runs (243 atoms): 319 to 758 s each on 16 vCPUs (AMD EPYC, Intel Xeon)."]}